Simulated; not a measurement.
{"material": "amorphous Ti₅₆Co₄₄", "nominal_atomic_percent": {"Co": 44.0, "Ti": 56.0}, "how_its_cells_were_made": "The learned potential PET-OMat-S 1.0 cooled 6 melts of about 100 atoms (starting temperature 1600 to 1700 K) at 12 to 13 K/ps, with its pressure corrected to DFT's, to 45% of their starting temperature, and then to 300 K in a few ps. VASP, in r²SCAN at one k-point, with collinear spin from a ferromagnetic start, then relaxed each glass's atoms and volume at 0 K. So fast a quench leaves more disorder than a real glass has, and the composition may really crystallise or unmix.", "cell": "Number 2 of 6. One cell's values scatter about the glass's.", "atoms_in_the_cell": {"Co": 44, "Ti": 56}, "structure": {"method": "A learned potential's quench, relaxed in r²SCAN by VASP.", "cubic_cell_side_angstrom": 11.124, "positions_angstrom": {"Co": [[10.39, 6.21, 7.35], [5.78, 8.7, 5.68], [8.25, 5.35, 2.13], [5.49, 6.75, 10.25], [1.05, 2.69, 6.31], [6.74, 3.53, 1.48], [9.74, 5.28, 4.15], [5.14, 2.82, 9.02], [2.45, 11.04, 4.24], [3.83, 1.29, 2.65], [5.97, 1.45, 7.3], [2.35, 7.1, 4.92], [4.96, 2.81, 5.02], [5.27, 4.24, 10.87], [1.18, 4.64, 10.81], [0.79, 9.41, 5.58], [2.03, 4.46, 2.55], [10.37, 2.32, 8.19], [6.67, 4.91, 8.83], [8.26, 7.96, 6.47], [9.87, 1.42, 5.29], [0.49, 9.19, 1.45], [10.67, 10.91, 9.08], [10.26, 9.08, 3.6], [9.83, 5.95, 11.12], [2.84, 4.72, 6.47], [2.6, 0.48, 6.58], [10.19, 1.59, 1.63], [1.96, 9.71, 7.89], [0.75, 6.57, 3.18], [3.25, 6.57, 2.56], [8.45, 9.6, 8.61], [7.69, 1.36, 1.2], [7.94, 3.25, 7.38], [0.17, 2.86, 3.77], [6.52, 0.44, 9.54], [8.92, 3.46, 0.54], [2.59, 0.94, 10.93], [4.21, 6.81, 6.56], [4.66, 10.22, 3.47], [2.64, 6.96, 10.0], [8.53, 0.54, 3.49], [6.22, 6.34, 5.27], [4.4, 10.35, 10.78]], "Ti": [[8.92, 2.91, 3.17], [3.91, 5.41, 8.64], [4.07, 5.26, 4.49], [6.88, 4.4, 4.14], [1.7, 2.29, 1.71], [7.88, 7.33, 4.01], [1.05, 4.21, 8.08], [9.38, 4.48, 8.94], [8.59, 7.19, 8.95], [5.72, 4.19, 6.79], [1.27, 7.07, 0.93], [4.2, 8.15, 0.61], [3.97, 8.44, 8.67], [6.11, 10.38, 1.46], [0.26, 6.57, 9.48], [6.96, 10.07, 4.14], [10.84, 4.52, 1.82], [1.83, 7.03, 7.14], [2.57, 2.42, 4.45], [3.0, 3.08, 10.21], [6.54, 10.09, 7.26], [9.05, 10.08, 1.87], [0.15, 0.32, 3.55], [6.18, 7.09, 7.77], [8.21, 5.64, 6.42], [1.04, 4.88, 4.85], [9.98, 8.74, 10.77], [4.71, 0.51, 5.47], [9.29, 10.03, 5.59], [3.43, 2.57, 7.26], [9.89, 7.21, 2.14], [3.0, 10.53, 1.59], [10.66, 8.83, 7.85], [5.8, 5.92, 2.05], [7.46, 7.9, 1.11], [7.49, 5.41, 10.94], [3.34, 9.18, 5.91], [0.32, 0.08, 0.43], [10.59, 7.39, 5.2], [6.22, 1.63, 3.13], [7.42, 1.82, 5.52], [4.18, 0.2, 8.67], [9.93, 3.62, 6.09], [1.46, 1.11, 8.85], [1.77, 9.34, 10.11], [8.82, 0.3, 10.53], [3.4, 5.4, 0.5], [4.81, 7.96, 3.65], [7.42, 2.72, 9.83], [6.47, 9.15, 10.04], [0.32, 0.32, 6.55], [5.15, 1.59, 0.32], [1.87, 8.8, 3.41], [10.91, 2.68, 10.53], [4.32, 3.56, 2.33], [8.61, 0.81, 7.78]]}}, "density": {"method": "The volume that VASP's r²SCAN gave after the learned potential's quench.", "known_error": "Against 31 measured amorphous metals it was 3% high on average, and its root-mean-square error in a change was 9%.", "g_per_cm3": 6.36}}